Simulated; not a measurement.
{"formula": "C14H10Cu2N6O", "space_group": "Pc", "property": "Bader charges", "method": {"name": "r²SCAN+rVV10, with Bader's analysis of the density", "program": "our DFT code", "known_error": "In our tests on over 100 crystals, our DFT code's and VASP's mean charges of an element differed by 0.01 e in the median, and by about 0.3 e at most, in perchlorates, where our DFT code's match a calculation with all the electrons."}, "notes": ["Sites are numbered by element in the order of the structure's list, and are given only where an element's atoms differ by 0.05 e or more.", "A Bader charge is not an oxidation state: in a salt it's usually smaller, and in an alloy it also counts how the atoms share the space.", "Our own script averages the atoms' charges, and gives any maximum of the density on a bond between two like atoms of a non-metal or metalloid to those atoms.", "The remaining notes are on the crystal's structure and ground state.", "r²SCAN binds monovalent Cu in oxides too weakly against divalent Cu and the metal, by about 0.1 eV for each Cu atom in our test against measurement. So it makes Cu₂O unstable against CuO and Cu, though the real one is stable.", "r²SCAN+rVV10 puts Cu's and Ag's filled d levels too high, so such a compound's gap is typically 0.6 to 1.1 eV too narrow, and can close."], "caution": "The crystal's structure or ground state is in some doubt; see the notes after the results.", "structure": {"cell": {"a": 6.581, "b": 8.496, "c": 14.113, "beta": 105.77}, "sites": [["Cu", "2a", 0, 0.1659, 0], ["Cu", "2a", 0.3642, 0.3301, 0.4825], ["C", "2a", 0.237, 0.1415, 0.5016], ["C", "2a", 0.2464, 0.4703, 0.9854], ["C", "2a", 0.4755, 0.3532, 0.7866], ["C", "2a", 0.5464, 0.3605, 0.703], ["C", "2a", 0.5992, 0.1644, 0.1936], ["C", "2a", 0.5929, 0.2706, 0.8678], ["C", "2a", 0.6302, 0.2746, 0.3586], ["C", "2a", 0.6805, 0.1412, 0.1141], ["C", "2a", 0.7201, 0.2466, 0.275], ["C", "2a", 0.7309, 0.2793, 0.7012], ["C", "2a", 0.8085, 0.2691, 0.6146], ["C", "2a", 0.8397, 0.2007, 0.7871], ["C", "2a", 0.9162, 0.3054, 0.2723], ["C", "2a", 0.9817, 0.2815, 0.1882], ["O", "2a", 0.4382, 0.2911, 0.3455], ["N", "2a", 0.1434, 0.026, 0.5057], ["N", "2a", 0.1661, 0.3506, 0.994], ["N", "2a", 0.6855, 0.3, 0.5281], ["N", "2a", 0.7675, 0.2814, 0.4498], ["N", "2a", 0.7745, 0.1974, 0.869], ["N", "2a", 0.8681, 0.1998, 0.1101], ["H", "2a", 0.1309, 0.3282, 0.1822], ["H", "2a", 0.3343, 0.4146, 0.7911], ["H", "2a", 0.4621, 0.4299, 0.6401], ["H", "2a", 0.445, 0.1183, 0.1922], ["H", "2a", 0.5427, 0.2662, 0.9348], ["H", "2a", 0.5927, 0.0737, 0.0509], ["H", "2a", 0.9215, 0.2469, 0.4621], ["H", "2a", 0.9688, 0.2266, 0.6228], ["H", "2a", 0.9859, 0.1382, 0.7907], ["H", "2a", 1.0152, 0.3721, 0.333]], "relaxed_in": "r²SCAN+rVV10", "starting_structure": "a measured one from the Crystallography Open Database"}, "values": {"mean_charges_e": {"Cu": 0.8, "C": 0.4, "O": -1.21, "N": -1.22, "H": 0.13}, "charges_of_unlike_sites_e": {"Cu1": 0.86, "Cu2": 0.73, "C1": 0.72, "C2": 0.72, "C3": -0.02, "C4": -0.04, "C5": 0.0, "C6": 0.53, "C7": 1.48, "C8": 0.53, "C9": -0.03, "C10": 0.0, "C11": 0.62, "C12": 0.55, "C13": -0.02, "C14": 0.53, "N1": -1.5, "N2": -1.49, "N3": -0.81, "N4": -0.86, "N5": -1.31, "N6": -1.31, "H1": 0.1, "H2": 0.08, "H3": 0.1, "H4": 0.1, "H5": 0.09, "H6": 0.09, "H7": 0.49, "H8": 0.1, "H9": 0.08, "H10": 0.1}, "mean_basin_volumes_Å3": {"Cu": 13.2, "C": 11.0, "O": 16.0, "N": 16.1, "H": 6.2}}, "ground_state": {"method": "r²SCAN+rVV10", "program": "our DFT code", "energy_above_hull_meV_per_atom": 274, "magnetic_order": "none"}, "notes_on_the_results": {"notes": ["The basins leave out 6% of the cell, where the density is under 0.001 electrons per bohr³.", "The remaining notes are on the crystal's structure and ground state.", "The crystal's relaxation moved far from the starting structure.", "Its volume ends 6% smaller and its cell's b ends 6% shorter than in the measured structure from which it began."]}, "run_times": {"this_property": ["Our DFT code, r²SCAN+rVV10 single point with Bader charges (66 atoms, 60 k-points): 70 s on 16 vCPUs (AMD EPYC)."]}}